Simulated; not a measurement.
{"formula": "KHo(CO3)2", "space_group": "C2/c", "property": "lattice thermal conductivity", "of": {"temperature_K": 300}, "method": {"name": "the phonons' Boltzmann equation with three-phonon, four-phonon and isotope scattering, and wave-like tunnelling between branches, on forces from r²SCAN", "program": "Our DFT code, phono3py 4.13 and FourPhonon 1.3, with our own scripts for the force constants", "known_error": "In our tests near 300 K, some in PBEsol, crystals that were too anharmonic for this method or had imaginary modes came out at 0.3 to 4 times the measured value."}, "notes": ["The crystal is taken as perfectly ordered, and any mixing of its elements on one kind of site, as in a solid solution, would usually lower the conductivity, and greatly if their masses differ widely.", "An element's sites are numbered in the order in which the structure lists them.", "Wavevectors q are in the reciprocal axes of the conventional cell.", "Our tests of these vibrations against measurement had no crystal with a partly filled 4f shell in the core.", "The remaining notes are on the crystal's structure and ground state.", "Ho is calculated as trivalent, with its 4f electrons held in the core, so their moment and levels are left out. Its PAW file is pslibrary's, regenerated with an added f projector that was set by agreement with VASP.", "The gap in r²SCAN is usually too narrow, but the 4f levels that are left out, above all Pr's and Tb's, can really lie inside a wide gap, and make the real one narrower still."], "caution": "Some of these results are doubtful; see the notes after them.", "values": {"conductivity_W_per_m_K": null}, "structure": {"cell": {"a": 8.352, "b": 9.504, "c": 6.882, "beta": 110.04}, "sites": [["K", "4e", 0, 0.1221, 0.25], ["Ho", "4e", 0, 0.5928, 0.25], ["C", "8f", 0.2304, 0.3747, 0.2533], ["O", "8f", 0.0835, 0.3824, 0.1033], ["O", "8f", 0.1742, 0.2315, 0.7264], ["O", "8f", 0.2329, 0.0221, 0.6193]], "relaxed_in": "r²SCAN", "starting_structure": "a calculated one from the Materials Project"}, "ground_state": {"method": "r²SCAN", "program": "our DFT code", "energy_above_hull_meV_per_atom": 0, "magnetic_order_without_4f_moments": "none"}, "notes_on_the_results": {"notes": ["The conductivity isn't settled, since the calculation gives its phonons a mean width of 9.3% of their frequencies, which is too wide for the method, whose limit is 8%. That width may be the method's error, since the crystal has stiff bonds, with phonons up to 1657 cm⁻¹, and where such bonds swing, as in a molecular ion, this method can overstate four-phonon scattering. Without four-phonon scattering, whose calculated rates are unsure once they are so high, the mean width would be 4.2%. The fitted force constants give no imaginary phonon.", "The solution itself came to 1.02 W/(m K), as a mean over directions. That and the figures below may be far off, and count as no values. In our tests, crystals that were too anharmonic mostly came out at 0.4 to 0.9 times their measured conductivities, but CuI at 4 times. The force constants were fitted to the forces in 70 randomly displaced supercells, with Born charges found by perturbation theory in our DFT code with r²SCAN.", "By direction, the solution came to 0.97 W/(m K) along a, 1.12 along b and 0.92 along c, and its principal values are 0.90, 1.03 and 1.12. The lowest lies 24° from c.", "The heat capacity is 2.10 MJ/(m³ K). In displacements as large as classical thermal motion's, the cubic forces are 13% of the harmonic ones. The strongest bonds set that figure, which says little of a loosely held atom. Over all the modes, most of which carry little heat, the phonons' widths are on average 9.3% of their frequencies, and would be 4.2% without four-phonon scattering. Four-phonon collisions make 49% of the scattering of those that carry the heat.", "Half of the heat is carried by phonons below 46 cm⁻¹, and nine tenths below 233, in a spectrum that reaches 1657 and whose widest gap runs from 371 to 660. Half is carried by free paths of over 5.2 nm, in modes that hold 0.91% of the heat capacity. Half is carried by phonons that are faster than 2.5 km/s, and half by those that live longer than 2.0 ps. These medians follow whichever modes still carry the heat, so more scattering can raise them.", "By frequency, in steps of 50 cm⁻¹ from zero, the shares of the heat are 55, 19, 11, 4, 2, 2 and 4%, with 3% above 350. By branch, counted from the lowest at each wavevector, the first 6 carry 21, 30, 15, 2, 2 and 2%, and the other 54 together 27%.", "These are the 8 modes with the largest shares of the heat on this mesh of 350 wavevectors, each with its number of equivalent wavevectors, its frequency, speed and lifetime, and their joint share: branch 2 at q = (0, 0, 1/7), ×2, 20 cm⁻¹, 2.6 km/s, 36 ps, 6.6%; branch 2 at q = (1/5, 1/5, 0), ×4, 30 cm⁻¹, 3.1 km/s, 5.6 ps, 2.7%; branch 2 at q = (0, 1/5, 1/7), ×4, 36 cm⁻¹, 3.4 km/s, 5.0 ps, 2.6%; branch 3 at q = (0, 1/5, 0), ×2, 42 cm⁻¹, 5.7 km/s, 3.1 ps, 2.6%; branch 2 at q = (0, 1/5, 0), ×2, 28 cm⁻¹, 3.8 km/s, 6.8 ps, 2.6%; branch 2 at q = (1/5, 1/5, −1/7), ×4, 28 cm⁻¹, 2.7 km/s, 6.7 ps, 2.4%; branch 3 at q = (0, 1/5, 1/7), ×4, 46 cm⁻¹, 4.9 km/s, 2.1 ps, 2.3%; branch 3 at q = (1/5, 0, 0), ×2, 43 cm⁻¹, 4.8 km/s, 2.8 ps, 2.0%. The modes nearest Γ also stand for the longer waves that the mesh misses, so their shares, and those of the lowest frequencies, depend on the mesh. The four-phonon rates are sampled at random, so the lifetime and share of a mode that is scattered mostly that way can be far off.", "It would be 73% higher without four-phonon scattering, the same with one isotope of each element, and the same by relaxation times, which treat every collision as resisting the flow. Tunnelling between modes gives 41% of it, or 0.41 W/(m K), which is left out of the shares of the heat above. Our own correction for the longest sound waves, which phono3py's mesh samples poorly, gives 9% of the conductivity. In grains of 100 nm, whose walls scatter every phonon, it is 0.95 W/(m K), or 93% as much. That includes 0.41 W/(m K) of tunnelling, which was calculated again with the walls' scattering added to the modes' widths. Of the heat in those grains, tunnelling aside, half is carried below 51 cm⁻¹ and nine tenths below 263, and the lowest three branches carry 63%. With tunnelling, the conductivity within such a grain is 0.93 W/(m K) along a, 1.07 along b and 0.82 along c. Tunnelling isn't calculated again for the mean values without four-phonon scattering and with one isotope of each element, but is held at 0.41 W/(m K).", "By the fitted force constants, the lowest optical mode at Γ is 73 cm⁻¹, moving the atoms mostly along a, with 55% of its kinetic energy on Ho, 27% on O (19% on O2) and 14% on K; and the lowest mode of the waves that double the cell, at q = (1/2, 1/2, 0), is 33 cm⁻¹, with 65% of its kinetic energy on Ho and 27% on O (10% on O2 and 10% on O1). Under 40 cm⁻¹ the fit can be off by tens of cm⁻¹, and can hide a weak instability. A mode can be low because its atoms are heavy, so these shares needn't show which atom is held most loosely.", "At 300 K its phonons are strongly damped. Heat then also shifts their frequencies, which is left out, and can change the value by a third or more. The widths and the four-phonon share may be too high, and the conductivity too low, since the crystal has stiff bonds, with phonons up to 1657 cm⁻¹, and where such bonds swing, as in a molecular ion, this method can overstate four-phonon scattering. The 4f levels of Ho, which scatter phonons and hold heat in a real crystal, are left out.", "A separate calculation of its harmonic spectrum, by frozen waves, found no imaginary mode at its own wavevectors."]}, "run_times": {"this_property": ["Drawing of randomly displaced supercells: 2 s on 4 vCPUs (AMD EPYC).", "Our DFT code, r²SCAN single point, 62 runs: from 7 s (80 atoms, 4 k-points) to 21 s (100 atoms, 2×2×2 k-mesh) on 16 vCPUs (AMD EPYC), summing to 12 min.", "Our DFT code, r²SCAN single point, 12 runs: from 11 s to 20 s (both of those: 60 atoms, 4 k-points) on 4 vCPUs (AMD EPYC), summing to 3.4 min.", "Our DFT code, r²SCAN DFPT permittivity and Born charges with their ground state (20 atoms, 45 k-points): 81 s on 16 vCPUs (AMD EPYC).", "phono3py and FourPhonon, phonon Boltzmann transport with three-phonon scattering and randomly sampled four-phonon processes, after a fit of force constants to given forces (20 atoms, 350 three-phonon q-points): 6.0 min on 16 vCPUs (AMD EPYC).", "Together these used 5.3 vCPU-hours."]}}